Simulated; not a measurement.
{"subject": "Segregation of C to the coincidence interface of Cu(111) with C-terminated 3C-SiC(-1-1-1)", "series": ["Guests at the coincidence interface of Cu(111) with C-terminated 3C-SiC(-1-1-1), in which the guest changes", "C at the interfaces of Cu (fcc), in which the other material or the faces that meet changes"], "method": "Plane-wave PAW r²SCAN, at a cutoff of 450 eV, with no spin–orbit coupling, zero-point energy or entropy. The periodic cell has 163 sites and one guest for every 0.72 nm² of the interface, 9.1 Å from its images. Its size is fixed, and its second interface, whose atoms are held, is 14.4 Å away across the Cu. The learned potential PET-MAD proposed forms at the interface from 68 starts, and from more in a second search. r²SCAN relaxed 9 of those forms, mostly the likeliest to be lowest. The perfect crystal, in a cell of 108 sites, was searched likewise. The starts had the guest both on sites and in holes, and an atom that it replaces goes to the perfect crystal. A guest beside a vacancy wasn't tried, and a large one may lie lower there. Nor was it tried on the sites of the SiC or inside that, where it may lie lower. Relaxations ran to 0.015 eV/Å, looser than the program's default, on 6 k-points with a Gaussian smearing of 0.25 eV. Each energy is a single point on 34 k-points, at a smearing of 0.15 eV, with a search for lower electronic states, extrapolated to no smearing. In those the program solves a few k-points and interpolates to the rest, which isn't its default, and the search's trials take a coarser mesh. The other cells' meshes are about as dense. The other methods are such single points on r²SCAN's lowest structures, scaled to their own volume of Cu: PBEsol (390 eV, lengths × 0.9964) and RPBE (390 eV, lengths × 1.0269). Neighbours are an element's atoms up to 1.25 times as far as its nearest. A segregation energy is a form's energy less that of the guest's lowest form in the perfect crystal, so a negative one means that the interface binds it. Whether the guest would dissolve or precipitate isn't tested.", "known_errors": "In our tests on 6 cases at interfaces, twice the area moved the lowest segregation energy by 0.04 eV on average (8% of the mean size, and at most 0.11 eV), and the change in the work of separation by 0.07 eV on average (8% of the mean size, and at most 0.18 eV). Harder searches on other potentials found a form over 0.05 eV lower, in the bulk or at the interface, in none of 20 random cases, and on the faces in 4 of 20. None of those tests had a compound wire or SiO2. ", "lab_check": "Too few measurements could be compared to pass or fail our segregation energies at interfaces. Against the only one, a loosely measured enthalpy at Al's interface with Al₂O₃, r²SCAN bound the guest too weakly, by 57% of the measured size.", "clean_interface": {"method": "r²SCAN", "surface_cells_of_wire_and_partner": [13, 9], "angle_between_their_shortest_lattice_vectors_deg": 13.9, "wire_strain_percent": 0, "partner_principal_strains_percent": [-1.4, -1.4], "wire_thickness_A": 14.4, "partner_thickness_A": 10.3, "wire_atoms_in_a_full_layer": 13, "wire_atoms_added_at_the_interface": 0, "wires_outer_layers": [{"atoms": 13, "spacing_from_the_partners_first_layer_A": 1.86}], "pairs_across_the_interface": {"Cu-C": {"shortest_A": 1.98, "within_2.5_A": {"pairs_per_nm2": 26.4, "mean_A": 2.25}}, "Cu-Si": {"shortest_A": 2.51, "within_2.92_A": {"pairs_per_nm2": 16.7, "mean_A": 2.69}}}, "work_of_separation_J_m2": 3.07, "work_of_parting_one_layer_within_the_wire_J_m2": 3.39, "found_by": "learned potentials' searches over translations and the number of the wire's atoms, with the lowest forms relaxed in r²SCAN. The orientation and termination were chosen, and the interface was kept sharp."}, "in_the_perfect_crystal": [{"form": "interstitial", "r²SCAN": {"nearest_site_of_the_clean_cell_A": 1.79, "guest_to_neighbours_A": {"Cu": [1.9, 1.9, 1.91, 1.91, 1.91, 1.91]}, "guest_Voronoi_volume_A3": 6.9, "largest_move_of_the_host_A": 0.12, "guest_Bader_charge_e": -1.01, "guest_Hirshfeld_moment_muB": 0.0}, "PBEsol": {"guest_Hirshfeld_moment_muB": 0.0}, "RPBE": {"guest_Hirshfeld_moment_muB": 0.0}}, {"form": "off its site, with one Cu site left empty 1.6 Å away", "r²SCAN": {"site_without_the_guest": {"neighbours": "12 Cu at a mean 2.53 Å", "Voronoi_volume_A3": 11.4}, "guest_off_that_site_A": 1.55, "guest_to_neighbours_A": {"Cu": [1.89, 1.89, 1.89, 1.89, 2.04]}, "guest_Voronoi_volume_A3": 9.7, "largest_move_of_the_host_A": 0.09, "guest_Bader_charge_e": -0.89, "guest_Hirshfeld_moment_muB": 0.0, "above_the_lowest_eV": 1.0}}], "at_the_interface": [{"form": "interstitial, 0.2 Å from the plane", "such_places_per_nm2": 1.39, "r²SCAN": {"nearest_site_of_the_clean_cell_A": 1.13, "guest_to_neighbours_A": {"C": [1.37], "Cu": [1.87, 1.87, 1.87]}, "guest_Voronoi_volume_A3": 8.0, "largest_move_of_the_host_A": 0.4, "guest_Bader_charge_e": -0.57, "guest_Hirshfeld_moment_muB": 0.0, "segregation_energy_eV": -0.31}, "PBEsol": {"guest_Hirshfeld_moment_muB": 0.0}, "RPBE": {"guest_Hirshfeld_moment_muB": 0.0}}, {"form": "in place of Cu, 0.5 Å from the plane", "such_places_per_nm2": 4.17, "r²SCAN": {"site_without_the_guest": {"neighbours": "1 C at a mean 2.04 Å and 9 Cu at a mean 2.53 Å", "Voronoi_volume_A3": 11.3}, "guest_off_that_site_A": 1.07, "guest_to_neighbours_A": {"C": [1.43], "Cu": [1.96, 2.03, 2.04]}, "guest_Voronoi_volume_A3": 9.4, "largest_move_of_the_host_A": 0.6, "guest_Bader_charge_e": -0.59, "guest_Hirshfeld_moment_muB": 0.0, "segregation_energy_eV": -0.18}}, {"form": "interstitial, 1.9 Å from the plane", "such_places_per_nm2": 1.39, "r²SCAN": {"nearest_site_of_the_clean_cell_A": 1.78, "guest_to_neighbours_A": {"Cu": [1.91, 1.91, 1.91, 1.93, 1.93, 1.93]}, "guest_Voronoi_volume_A3": 7.1, "largest_move_of_the_host_A": 0.17, "guest_Bader_charge_e": -0.99, "guest_Hirshfeld_moment_muB": 0.0, "segregation_energy_eV": -0.14}}, {"form": "interstitial, 2.1 Å from the plane", "such_places_per_nm2": 4.17, "r²SCAN": {"nearest_site_of_the_clean_cell_A": 1.66, "guest_to_neighbours_A": {"Cu": [1.89, 1.89, 1.89, 1.9, 1.9, 1.92]}, "guest_Voronoi_volume_A3": 6.8, "largest_move_of_the_host_A": 0.25, "guest_Bader_charge_e": -1.04, "guest_Hirshfeld_moment_muB": 0.0, "segregation_energy_eV": -0.11}}, {"form": "interstitial, 0.2 Å from the plane", "such_places_per_nm2": 4.17, "r²SCAN": {"nearest_site_of_the_clean_cell_A": 1.19, "guest_to_neighbours_A": {"C": [1.38], "Cu": [1.8, 1.89, 1.99]}, "guest_Voronoi_volume_A3": 8.0, "largest_move_of_the_host_A": 0.6, "guest_Bader_charge_e": -0.56, "guest_Hirshfeld_moment_muB": 0.0, "segregation_energy_eV": -0.1}}, {"form": "in place of Cu, 0.4 Å from the plane", "such_places_per_nm2": 4.17, "r²SCAN": {"site_without_the_guest": {"neighbours": "1 C at a mean 2.04 Å, 9 Cu at a mean 2.53 Å and 2 Si at a mean 2.98 Å", "Voronoi_volume_A3": 11.3}, "guest_off_that_site_A": 1.12, "guest_to_neighbours_A": {"C": [1.41], "Cu": [1.91, 2.17, 2.18]}, "guest_Voronoi_volume_A3": 10.1, "largest_move_of_the_host_A": 0.44, "guest_Bader_charge_e": -0.54, "guest_Hirshfeld_moment_muB": 0.0, "segregation_energy_eV": -0.09}}], "lowest_form": {"segregation_energy_eV": {"r²SCAN": -0.31, "PBEsol": -0.21, "RPBE": -0.63}, "agreement": "The methods agree on the sign. In r²SCAN, PBEsol and RPBE the interface binds the guest. They span 0.42 eV, or 67% of the largest."}, "cohesion": {"method": "The cell is parted between its two materials by 13 Å of vacuum, with a dipole correction, and relaxed. The change in the work of separation is the guest's energy on the faces less that in its lowest form at the interface (Rice and Wang's measure), so a positive one strengthens it and a negative one embrittles it. This is ideal brittle parting, with no plasticity, and it matters only as far as the guest gathers there. r²SCAN relaxed 9 of the potential's forms on the faces. The two materials stay joined at the cell's second interface.", "lab_check": "This sort missed its lab check, of the sign of a guest's effect on adhesion. With the guest in the lowest form that counted on either face, r²SCAN (in some cases r²SCAN+rVV10) had the right sign in 12 of 13 cases where it lowers a measured adhesion, and in 6 of 11 where it raises one (3 of 11 before we found values on oxides' faces unsound, and stopped counting them). With the guest kept on the wire's face those were 9 of 13 and 9 of 11. Most of the measurements are loose, and a bare face can be far more reactive than a real one.", "doubts": ["Some of these results are doubtful; see the notes after them."], "with_the_guest_on_the_face_of_the_wire": {"form": "added, 0.7 Å beneath the outermost plane of the face of Cu", "r²SCAN": {"guest_to_neighbours_A": {"Cu": [1.87, 1.87, 1.87, 1.98, 1.98, 1.98]}, "guest_Voronoi_volume_A3": 7.2, "largest_move_of_the_host_A": 0.27, "guest_Bader_charge_e": -1.01, "guest_Hirshfeld_moment_muB": 0.0, "change_in_work_function_eV": 0.02, "segregation_energy_eV": -0.3}, "PBEsol": {"guest_Hirshfeld_moment_muB": 0.0}, "RPBE": {"guest_Hirshfeld_moment_muB": 0.0}, "change_in_work_of_separation_eV_per_guest": {"r²SCAN": 0.02, "PBEsol": -0.08, "RPBE": 0.41}, "at_this_coverage": {"r²SCAN": {"J_m2": 0.0, "percent_of_the_clean_work": 0.1}}, "agreement": "The methods disagree on the sign. In PBEsol it lowers the work of this parting, which isn't the easiest. In RPBE it raises the work of this parting, which isn't the easiest. In r²SCAN the value is within 0.05 eV of zero. They span 0.49 eV, or 120% of the largest."}, "with_the_guest_on_the_face_of_the_other_material": {"form": "added, 0.5 Å beyond the outermost plane of the face of SiC", "r²SCAN": {"guest_to_neighbours_A": {"C": [1.54, 1.54, 1.57]}, "largest_move_of_the_host_A": 0.29, "guest_Bader_charge_e": 0.04, "guest_Hirshfeld_moment_muB": 0.0, "change_in_work_function_eV": 0.25, "segregation_energy_eV": -0.66}, "PBEsol": {"guest_Hirshfeld_moment_muB": 0.0}, "RPBE": {"guest_Hirshfeld_moment_muB": 0.0}, "change_in_work_of_separation_eV_per_guest": {"r²SCAN": -0.34, "PBEsol": -1.79, "RPBE": 0.04}, "at_this_coverage": {"r²SCAN": {"J_m2": -0.08, "percent_of_the_clean_work": -2.5}}, "agreement": "In r²SCAN and PBEsol it lowers the work of separation of the interface. In RPBE the value is within 0.05 eV of zero. They span 1.83 eV, or 102% of the largest."}, "notes_on_the_results": {"doubts": ["In r²SCAN, PBEsol and RPBE, on the faces, the cell without the guest is magnetic, and the guest can change its moments."]}}, "structure": {"about": "The lowest form at the interface, relaxed in r²SCAN, in Å, from the guest outwards. The interface is normal to z.", "cell": [[8.849, 2.189, 0.0], [-6.32, 6.568, 0.0], [0.0, 0.0, 24.694]], "atoms": "C 0.00 0.00 0.00; C -0.01 0.00 1.37; Cu -1.35 0.79 -1.01; Cu 0.00 -1.57 -1.01; Cu 1.37 0.78 -1.00; Si 1.75 -0.51 1.85; Si -0.45 1.78 1.85; Si -1.33 -1.27 1.85; Cu -2.58 -1.37 -0.72; Cu 0.10 2.92 -0.72; Cu 2.48 -1.55 -0.72; C 2.94 0.73 1.18; C -0.85 -2.91 1.19; C 2.10 -2.19 1.18; C -2.11 2.19 1.19; C 0.84 2.92 1.19; C -2.96 -0.73 1.18; Cu 0.00 1.50 -2.94; Cu -1.29 -0.76 -2.94; Cu 1.31 -0.75 -2.94; Cu -2.46 2.86 -0.72; Cu -1.25 -3.57 -0.72; Cu 3.72 0.70 -0.72; Si 2.52 2.43 1.77; Si 0.83 -3.41 1.77; Si -3.38 0.98 1.77; Cu -3.85 0.71 -0.72; Cu 1.31 -3.70 -0.72; Cu 2.55 2.98 -0.72; C 1.69 -0.49 3.72; C -0.43 1.71 3.72; C -1.28 -1.22 3.72; Cu -2.59 1.49 -2.91; Cu 0.01 -2.99 -2.91; Cu 2.59 1.50 -2.91; Si 1.26 1.22 4.32; Si 0.41 -1.71 4.32; Si -1.70 0.49 4.32; Cu -1.27 3.65 -2.78; Cu -2.52 -2.93 -2.78; Cu 3.80 -0.72 -2.78; Cu -3.79 -0.73 -2.79; Cu 1.27 3.65 -2.79; Cu 2.53 -2.92 -2.79; Cu 0.00 0.00 -4.93; Si 4.63 0.24 1.79; Si 3.79 -2.67 1.79; C 2.52 2.44 3.68; C 0.84 -3.41 3.68; C -3.38 0.98 3.68; Cu 5.06 -1.46 -0.75; C -5.06 1.46 1.10; C 5.05 -1.46 1.24; Cu -2.54 0.00 -4.92; Cu 1.28 2.20 -4.92; Cu 1.27 -2.20 -4.92; Cu 2.55 0.01 -4.92; Cu -1.28 2.20 -4.92; Cu -1.27 -2.21 -4.92; Si 3.38 -0.98 4.33; Si -0.85 3.42 4.33; Si -2.55 -2.44 4.33; C 4.62 0.25 3.70; C 3.78 -2.68 3.70; Cu -5.05 1.46 -2.82; Si -4.64 -0.24 4.31; Si -3.80 2.68 4.31; C 1.26 1.22 6.21; C 0.41 -1.71 6.21; C -1.70 0.49 6.21; Cu 3.79 -2.18 -4.86; Cu -3.81 2.21 -4.91; Si -0.01 0.00 6.83; Cu 5.07 0.00 -4.86; Cu -5.03 0.01 -4.91; Cu -1.27 0.73 -6.96; Cu 1.26 0.73 -6.96; Cu 0.00 -1.46 -6.96; C 3.36 -0.97 6.22; C -0.85 3.41 6.22; C -2.54 -2.43 6.22; Si 6.73 -1.94 1.79; Si 2.10 -2.19 6.83; Si 0.83 2.92 6.83; Si 2.95 0.73 6.83; Si -2.96 -0.73 6.83; Si -0.85 -2.93 6.83; Si -2.12 2.20 6.83; Cu 2.53 -1.45 -6.95; Cu -2.53 -1.47 -6.95; Cu -0.01 2.92 -6.95; C -4.64 -0.24 6.21; C -3.81 2.68 6.21; C 6.74 -1.94 3.70; Cu 3.80 0.73 -6.95; Cu -2.54 2.93 -6.95; Cu -1.27 -3.66 -6.95; Cu 2.53 2.91 -6.96; Cu -3.79 0.74 -6.96; Cu 1.25 -3.65 -6.96; Si -6.75 1.95 4.31; Cu 6.32 -2.20 -4.86; Cu -6.32 2.16 -4.91; Si 5.05 -1.46 6.84; Si -5.07 1.46 6.84; Cu 5.05 -1.46 -6.92; C -0.01 0.00 8.72; Cu 1.27 -0.72 -8.99; Cu -0.02 1.46 -8.99; Cu -1.26 -0.74 -8.99; C 2.08 -2.18 8.72; C 0.83 2.90 8.72; C -2.94 -0.72 8.72; C 2.95 0.73 8.72; C -0.86 -2.93 8.72; C -2.12 2.20 8.72; C -6.75 1.94 6.21; Cu 2.53 1.46 -8.99; Cu -0.01 -2.92 -8.99; Cu -2.53 1.46 -8.99; Si 1.68 -0.47 9.39; Si -0.44 1.70 9.39; Si -1.26 -1.22 9.39; Cu 2.52 -2.90 -8.99; Cu 1.25 3.64 -8.99; Cu -3.79 -0.74 -8.99; Cu 3.80 -0.73 -9.00; Cu -1.28 3.66 -9.00; Cu -2.54 -2.93 -9.00; Si 2.52 2.43 9.39; Si 0.83 -3.41 9.39; Si -3.38 0.98 9.39; C 5.05 -1.46 8.72; C -5.07 1.46 8.73; Cu -5.06 1.46 -8.99; Si 3.77 -2.66 9.37; Si 4.65 0.25 9.37; Cu -0.01 0.00 -11.02; Cu 1.26 -2.17 -11.02; Cu 1.24 2.18 -11.02; Cu -2.52 -0.01 -11.02; Cu 2.53 0.01 -11.04; Cu -1.29 2.19 -11.04; Cu -1.27 -2.20 -11.04; Cu 1.28 0.70 11.59; Cu -0.04 -1.46 11.59; Cu -1.26 0.76 11.59; Si 6.73 -1.97 9.37; Cu -3.80 2.21 -11.01; Cu 3.78 -2.17 -11.08; Cu 2.49 -1.44 11.55; Cu -0.01 2.89 11.55; Cu -2.51 -1.45 11.55; Cu -5.05 0.00 -11.01; Cu 5.07 -0.01 -11.08; Cu 3.84 0.74 11.59; Cu -1.30 -3.71 11.59; Cu -2.58 2.97 11.59; Cu 2.54 2.87 11.68; Cu 1.20 -3.64 11.68; Cu -3.77 0.77 11.68; Cu 5.05 -1.46 11.42; Cu -6.34 2.18 -11.01; Cu 6.29 -2.20 -11.08"}, "run_times": ["relaxations with the learned potential PET-MAD, which propose the guest's sites, 4 runs (108 to 163 atoms): 87 to 462 s each on 16 vCPUs (AMD EPYC, Intel Xeon).", "r²SCAN relaxation, 17 runs (108 to 164 atoms): 95 to 1,506 s each on 8 vCPUs (AMD EPYC, Intel Xeon).", "r²SCAN single point, with a search for lower electronic states, in the DFT code, 7 runs (108 to 164 atoms): 354 to 1,221 s each on 16 vCPUs (AMD EPYC, AMD EPYC 9755, Intel Xeon).", "r²SCAN single point, with a search for lower electronic states, in the DFT code, 4 runs (109 to 164 atoms): 40 to 107 s each on one H100.", "r²SCAN single point, with a search for lower electronic states, in the DFT code (108 atoms): 35 s on one H200.", "PBEsol stresses of the perfect crystal, for its lattice, in the DFT code (1 atoms): 4 s on 16 vCPUs (AMD EPYC).", "PBEsol single point, with a search for lower electronic states, in the DFT code, 2 runs (108 to 109 atoms): 428 to 594 s each on 8 vCPUs (AMD EPYC).", "RPBE stresses of the perfect crystal, for its lattice, in the DFT code (1 atoms): 5 s on 16 vCPUs (AMD EPYC).", "RPBE single point, with a search for lower electronic states, in the DFT code, 2 runs (108 to 109 atoms): 426 to 596 s each on 8 vCPUs (AMD EPYC).", "PBEsol single point, with a search for lower electronic states, in the DFT code, 2 runs (164 atoms): 28 to 66 s each on one H100.", "PBEsol single point, with a search for lower electronic states, in the DFT code (163 atoms): 325 s on 16 vCPUs (AMD EPYC).", "RPBE single point, with a search for lower electronic states, in the DFT code, 2 runs (164 atoms): 24 to 68 s each on one H100.", "RPBE single point, with a search for lower electronic states, in the DFT code (163 atoms): 305 s on 16 vCPUs (AMD EPYC).", "r²SCAN relaxation, 7 runs (163 to 164 atoms): 351 to 1,343 s each on 16 vCPUs (AMD EPYC, Intel Xeon).", "r²SCAN relaxation, 6 runs (162 to 164 atoms): 21 to 31 s each on one H100.", "r²SCAN single point, with a search for lower electronic states, in the DFT code, 2 runs (163 to 164 atoms): 907 to 1,651 s each on 32 vCPUs (AMD EPYC, AMD EPYC 9755).", "PBEsol single point, with a search for lower electronic states, in the DFT code, 2 runs (164 atoms): 517 to 3,118 s each on 32 vCPUs (AMD EPYC, Intel Xeon).", "PBEsol single point, with a search for lower electronic states, in the DFT code (163 atoms): 61 s on one H200.", "RPBE single point, with a search for lower electronic states, in the DFT code, 2 runs (164 atoms): 602 to 1,140 s each on 32 vCPUs (AMD EPYC, Intel Xeon).", "RPBE single point, with a search for lower electronic states, in the DFT code (163 atoms): 63 s on one H200."]}